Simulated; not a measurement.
{"formula": "C6H4N8O3", "space_group": "C2/c", "property": "Bader charges", "method": {"name": "r²SCAN+rVV10, with Bader's analysis of the density", "program": "our DFT code", "known_error": "In our tests on over 100 crystals, our DFT code's and VASP's mean charges of an element differed by 0.01 e in the median, and by about 0.3 e at most, in perchlorates, where our DFT code's match a calculation with all the electrons."}, "notes": ["Sites are numbered by element in the order of the structure's list, and are given only where an element's atoms differ by 0.05 e or more.", "A Bader charge is not an oxidation state: in a salt it's usually smaller, and in an alloy it also counts how the atoms share the space.", "Our own script averages the atoms' charges, and gives any maximum of the density on a bond between two like atoms of a non-metal or metalloid to those atoms.", "The remaining notes are on the crystal's structure and ground state.", "In a crystal of molecules, the gap in r²SCAN+rVV10 was typically 35 to 45% narrower than by G₀W₀ in our tests."], "values": {"mean_charges_e": {"C": 0.82, "H": 0.5, "O": -0.35, "N": -0.74}, "charges_of_unlike_sites_e": {"C1": 0.62, "C2": 0.64, "C3": 1.22, "N1": -0.51, "N2": -0.5, "N3": -1.32, "N4": -0.61}, "mean_basin_volumes_Å3": {"C": 7.6, "H": 2.9, "O": 11.2, "N": 15.1}}, "structure": {"cell": {"a": 7.029, "b": 10.666, "c": 11.962, "beta": 105.73}, "sites": [["C", "8f", 0.0627, 0.1197, 0.2117], ["C", "8f", 0.139, 0.0226, 0.1519], ["C", "8f", 0.2109, 0.4624, 0.9089], ["H", "8f", -0.0029, 0.3655, 0.9571], ["H", "8f", 0.1315, 0.2796, 0.8793], ["O", "4e", 0, 0.3083, 0.25], ["O", "8f", 0.164, 0.1484, 0.5657], ["N", "8f", 0.0671, 0.0908, 0.6347], ["N", "8f", 0.0994, 0.2367, 0.1909], ["N", "8f", 0.097, 0.3624, 0.9095], ["N", "8f", 0.1994, 0.4313, 0.463]], "relaxed_in": "r²SCAN+rVV10", "starting_structure": "a measured one from the Crystallography Open Database"}, "ground_state": {"method": "r²SCAN+rVV10", "program": "our DFT code", "energy_above_hull_meV_per_atom": 548, "magnetic_order": "none"}, "notes_on_the_results": {"notes": ["The remaining notes are on the crystal's structure and ground state.", "Its volume ends 7% smaller than in the measured structure from which it began. The calculation leaves out thermal and zero-point expansion."]}, "run_times": {"this_property": ["Our DFT code, r²SCAN+rVV10 single point with Bader charges (42 atoms, 108 k-points): 25 s on 16 vCPUs (AMD EPYC)."]}}